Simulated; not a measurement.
{"formula": "Ba3FeO4", "space_group": "R-3c", "property": "band gap and magnetic moments under pressure", "method": {"name": "r²SCAN+U (U = 2.5 eV on Fe), from cells of slightly less and more volume with the shape and atoms relaxed, at 0 K", "program": "dft", "known_error": "In our tests of r²SCAN on nine mostly stiff crystals without moments, the gap's dE/d ln V was on average 1.0 eV from the measured one and its dE/dP 7 meV per GPa, though a soft crystal's error per GPa can be many times that, and those tests say nothing of a magnet's slopes."}, "notes": ["The remaining notes are on the crystal's structure and ground state.", "In our tests on oxides, the gap in r²SCAN with a U missed measured ones by 0.5 eV on average, and was about as often too wide as too narrow.", "r²SCAN+U can choose the wrong magnetic order, or give one to a crystal that really has none."], "caution": "Some of these results are doubtful; see the notes after them.", "values": {"gap_slope_with_pressure_meV_per_GPa": 3.1, "gap_slope_with_log_volume_eV": -0.23, "least_direct_gap_slope_with_log_volume_eV": -0.4, "log_moment_slope_with_log_volume": 0.1, "hydrostatic_bulk_modulus_GPa": 74.7}, "structure": {"cell": {"a": 7.905, "c": 16.714}, "sites": [["Ba", "18e", 0.418, 0, 0.25], ["Fe", "6a", 0, 0, 0.25], ["O", "6b", 0, 0, 0], ["O", "18e", 0.7637, 0, 0.25]], "relaxed_in": "r²SCAN+U (U = 2.5 eV on Fe)", "starting_structure": "a guess, made by putting other elements into another crystal's structure, and relaxing or resizing it with learned potentials"}, "ground_state": {"method": "r²SCAN+U", "program": "dft", "energy_above_hull_meV_per_atom": 0, "band_gap_eV": 2.66, "magnetic_order": "antiferromagnetic"}, "notes_on_the_results": {"notes": ["With 2% less and more volume (steps of 0.02 in ln V), and the shape and atoms relaxed, in the same magnetic order, the pressure changes by +1.57 and −1.42 GPa, which is a bulk modulus of 74.7 GPa. Each 1% of volume changes a by 0.25% and c by 0.51%.", "The r²SCAN+U gap changes by +4 meV when squeezed and by −6 meV when stretched, so dE/d ln V is −0.23 eV and dE/dP is 3.1 meV per GPa.", "The least direct gap changes by +7 meV when squeezed and by −9 meV when stretched, so its dE/d ln V is −0.40 eV and its dE/dP is 5.4 meV per GPa.", "The integral of the spin density's size, which is 0.53 μB per atom, changes by −0.19% when squeezed and by +0.19% when stretched, so d ln m/d ln V is 0.10.", "A slope of under 1 eV in the volume is within the method's error, so even its sign is unsure."]}, "run_times": {"this_property": ["r²SCAN+U relaxation in a fixed cell, 5 runs (32 atoms, 108 k-points, spin-polarised): from 28 s (2 steps) to 85 s (4 steps) on 16 vCPUs, summing to 4.9 min.", "r²SCAN+U single point with band energies, 3 runs (32 atoms, 108 k-points, bands at 9 k-points, spin-polarised): 16 to 35 s each on 16 vCPUs, summing to 84 s.", "Together these used 1.7 vCPU-hours."]}}